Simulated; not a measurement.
{"material": "amorphous Si₂₁Ag₁₅Te₅₆Se₈", "nominal_atomic_percent": {"Ag": 15.0, "Se": 8.0, "Si": 21.0, "Te": 56.0}, "how_its_cells_were_made": "The learned potential PET-MAD-S 1.6 cooled 6 melts of about 100 atoms (starting temperature 1300 to 1700 K) at 15 to 19 K/ps, under 1 GPa and with its pressure corrected to DFT's, to 45% of their starting temperature, and then to 300 K in a few ps. VASP, in r²SCAN+rVV10 without spin, then relaxed each glass's atoms and volume at 0 K. The melts were cooled under a load, which was chosen to bring six trial glasses near their measured densities. So fast a quench leaves more disorder than a real glass has, and the composition may really crystallise or unmix.", "cell": "Number 3 of 6. One cell's values scatter about the glass's.", "atoms_in_the_cell": {"Ag": 14, "Se": 8, "Si": 20, "Te": 54}, "structure": {"method": "A learned potential's quench, last relaxed in r²SCAN+rVV10 by our DFT code.", "cubic_cell_side_angstrom": 14.396, "positions_angstrom": {"Ag": [[13.89, 4.34, 10.97], [11.84, 6.46, 2.53], [5.44, 6.46, 5.98], [10.59, 12.73, 4.53], [8.37, 9.6, 9.0], [10.86, 10.87, 12.77], [3.09, 1.18, 2.04], [6.41, 3.49, 8.95], [6.59, 11.18, 5.44], [5.11, 8.93, 13.76], [5.06, 3.26, 11.43], [8.1, 5.39, 5.37], [0.18, 5.8, 8.58], [0.75, 8.78, 11.73]], "Se": [[12.1, 1.69, 1.24], [7.19, 11.72, 8.09], [0.53, 2.48, 13.11], [2.35, 0.21, 11.06], [10.16, 7.98, 13.71], [9.05, 6.02, 2.95], [13.93, 2.07, 9.46], [8.94, 14.36, 6.04]], "Si": [[8.4, 0.21, 2.2], [6.17, 0.05, 2.94], [1.46, 11.36, 7.01], [9.55, 8.14, 11.49], [5.84, 12.9, 11.97], [9.17, 12.58, 7.55], [10.6, 4.59, 9.28], [2.31, 12.41, 10.43], [14.35, 8.52, 4.88], [1.16, 7.66, 1.39], [10.35, 1.19, 7.4], [13.6, 8.71, 0.51], [7.13, 6.59, 2.0], [0.21, 1.02, 11.32], [9.14, 5.95, 10.6], [13.75, 0.88, 14.28], [12.38, 7.27, 13.51], [4.61, 8.63, 2.85], [5.84, 14.37, 13.8], [0.27, 0.77, 3.51]], "Te": [[5.09, 12.87, 1.31], [8.64, 9.48, 4.93], [5.87, 14.31, 9.87], [7.89, 11.57, 12.65], [0.91, 13.88, 1.39], [2.35, 0.99, 4.81], [5.56, 2.5, 2.34], [4.23, 1.9, 13.82], [12.97, 13.95, 4.96], [4.25, 9.48, 5.21], [2.89, 9.54, 1.22], [8.99, 3.37, 7.68], [7.07, 2.81, 4.81], [0.03, 11.35, 10.19], [7.41, 1.97, 11.06], [2.81, 6.38, 8.85], [11.31, 2.97, 11.11], [11.84, 9.44, 2.31], [3.76, 11.41, 12.32], [6.77, 6.16, 9.8], [10.62, 10.72, 6.47], [9.22, 4.26, 12.54], [2.33, 2.74, 7.82], [4.77, 3.76, 6.78], [1.68, 5.72, 14.23], [4.3, 6.33, 13.14], [12.83, 13.94, 12.39], [9.39, 2.3, 3.19], [6.66, 5.25, 14.29], [13.76, 2.99, 2.72], [12.0, 7.63, 4.97], [11.58, 12.01, 0.7], [2.5, 11.85, 4.69], [10.46, 13.89, 9.31], [9.23, 12.18, 2.3], [3.22, 8.41, 10.65], [5.55, 13.71, 5.2], [12.22, 5.22, 7.48], [13.96, 12.81, 7.79], [0.76, 8.9, 7.25], [7.73, 7.6, 7.04], [12.66, 5.15, 0.34], [3.54, 11.98, 8.28], [13.12, 6.98, 11.11], [1.28, 6.67, 3.71], [14.38, 10.72, 3.58], [6.83, 9.13, 1.67], [12.39, 2.09, 6.2], [10.89, 9.83, 10.24], [0.09, 10.68, 13.69], [7.09, 9.04, 11.54], [2.66, 3.99, 10.38], [8.3, 0.59, 14.09], [4.88, 6.15, 3.25]]}}, "density": {"method": "The volume that VASP's r²SCAN+rVV10 gave after the learned potential's quench.", "known_error": "It was about 4% under the measured density in 32 chalcogenide glasses and films.", "g_per_cm3": 5.34}, "thermal_conductivity": {"method": "Calculated by the harmonic theory of Allen and Feldman, in r²SCAN+rVV10 without spin, by our plane-wave PAW DFT code. That relaxed the cell's atoms again at its volume, to 0.003 eV/Å, and found its force constants by perturbation theory, at 420 eV and Γ. They were interpolated to 4×4×4 wavevectors. The long-ranged forces of the Born charges are left out in this cell, where the filled and empty levels at that k-point, which may be a defect's, lie within 0.5 eV, and the levels there are smeared by 0.05 eV. A mode's diffusivity sums its couplings to the others by the heat flux, and we gave that sum's delta function a Gaussian's standard deviation of 0.34 meV, which is four spacings of the lower half of the modes. The modes have Bose–Einstein statistics, and the structure is frozen at every temperature. Anharmonicity, the long free paths of sound waves, any electrons' heat and a film's interfaces are left out.", "known_error": "It usually reads low, and it failed its check on changes. For about 35 chalcogenide glasses and films at room temperature, it gave a median of about 0.75 of the measured value, and 0.6 to 1.15 for eight in ten. Most bulk selenides read about 0.7, as did Ge₂Sb₂Te₅, the best-measured film, while one laboratory's films and two Te-rich glasses mostly read high. It followed the changes among bulk Ge–Ga–Se glasses, but among like tellurides it did worse than assuming none. Other temperatures are unchecked, and many such glasses soften or crystallise below 600 K.", "at_300_k_w_per_m_k": 0.136, "along_x_y_and_z_at_300_k_w_per_m_k": [0.133, 0.127, 0.147], "by_temperature_w_per_m_k": {"100 K": 0.126, "150 K": 0.132, "200 K": 0.134, "250 K": 0.135, "300 K": 0.136, "400 K": 0.136, "500 K": 0.137, "600 K": 0.137}}, "run_times": ["r²SCAN+rVV10 relaxation, perturbation theory and Allen–Feldman sums in our DFT code (96 atoms): 2,881 s on 16 vCPUs (AMD EPYC)."]}